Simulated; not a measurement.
{"material": "amorphous Si₁₄As₁₁Te₇₅", "family": "selector and phase-change alloys", "design": {"base": "Te", "second": "As", "second_percent": 11, "third": "Si", "third_percent": 14, "fourth": null, "fourth_percent": 0}, "nominal_atomic_percent": {"As": 11.0, "Si": 14.0, "Te": 75.0}, "method": "A learned potential (a NEP) cooled 6 melts of about 100 atoms (starting temperature 1200 K) at 0.7 K/ps, under 0.3 GPa, and another, PET-MAD, annealed them. r²SCAN+rVV10 then relaxed each glass's atoms and volume at 0 K. The melts were cooled under a load, which was chosen to bring six trial glasses near their measured densities. So fast a quench leaves more disorder than a real glass has, and the composition may really crystallise or unmix. VASP then calculated the cells in r²SCAN+rVV10 at one k-point, without spin. A cell counts as relaxed if no force is over 0.15 eV/Å. A learned potential proposes how the ions follow a strain or a field, and directions in which it slides are pinned. That can leave one cell's modulus a fifth too high. The moduli are Voigt's averages, an upper bound. Neighbours are counted within 0.4 Å of the sum of their covalent radii but not across four-membered rings, and their means are over the atoms. The mean bond length averages each kind of bond's median. The formation energy is from the elements' crystals and molecules, whose runs had their own cutoff and k-meshes, with no correction. The electrons' responses are plain r²SCAN's. The spectrum is of independent electrons on a finer mesh, with the empty bands raised by HSE06's shift. Tauc's line is fitted where α is 100,000 to 400,000 per cm. The index is at 1550 nm, from that spectrum alone. The index leaves out the defects' absorption, below the Tauc gap or under 0.25 eV in r²SCAN. A nearly gapless cell's index can be a fifth from the others'.", "check_against_measurements": {"summary": "Against measurements on chalcogenide films and glasses, this method's mean error, and its root-mean-square error in a change, were: density 3% low and 4% (32 cases, and 1 with no value); Young's modulus 14% low and 20% (32 cases); index 7% high and 11% (18 cases); dielectric constant κ 4% high and 24% (8 cases, and 2 with no value); Tauc gap 22% low and 29% (27 cases). Over amorphous materials of all sorts, they were 1% high and 2% for 50 bond lengths, and 1% high and 13% for 53 coordination numbers. Between like materials the Tauc gap did no better than predicting no change. There were too few cases to judge dielectric constant κ. No formation energy or thermal conductivity was compared.", "properties": {"density": {"bar": "met", "least_change_taken_as_resolved": "10%"}, "Young's modulus": {"bar": "missed, with an error in a change of 20%, against a bar of 13% and 44% for predicting no change", "least_change_taken_as_resolved": "22%"}, "refractive index": {"bar": "missed, with an error in a change of 11%, against a bar of 3.5% and 22% for predicting no change", "least_change_taken_as_resolved": "13%"}, "mean bond length": {"bar": "missed, with an error in a change of 2.7% among films, against a bar of 2% and 22% for predicting no change", "least_change_taken_as_resolved": "4%"}, "mean coordination number": {"bar": "missed, with an error in a change of 13% (15% among films), against a bar of 10% and 69% for predicting no change", "least_change_taken_as_resolved": "17%"}}, "failed": {"Tauc gap, between like materials": "an error in a change of 29%, against a bar of 9% and 24% for predicting no change"}}, "density_g_per_cm3": {"mean": 5.088, "standard_error": 0.031, "cells": 6}, "youngs_modulus_gpa": null, "refractive_index": null, "static_dielectric_constant": {"mean": 22.866, "standard_error": 2.349, "cells": 2}, "tauc_gap_ev": null, "mean_coordination": {"mean": 2.454, "standard_error": 0.013, "cells": 6}, "mean_bond_length_angstrom": {"mean": 2.646, "standard_error": 0.004, "cells": 6}, "formation_energy_ev_per_atom": {"mean": 0.07, "standard_error": 0.002, "cells": 6}, "reuss_lower_bound_on_youngs_modulus_gpa": null, "neighbours": {"As": {"As": {"number": 0.394, "median_distance_angstrom": 2.489}, "Si": {"number": 0.576, "median_distance_angstrom": 2.399}, "Te": {"number": 2.061, "median_distance_angstrom": 2.652}}, "Si": {"As": {"number": 0.452, "median_distance_angstrom": 2.399}, "Si": {"number": 0.071, "median_distance_angstrom": 2.371}, "Te": {"number": 3.476, "median_distance_angstrom": 2.536}}, "Te": {"As": {"number": 0.303, "median_distance_angstrom": 2.652}, "Si": {"number": 0.65, "median_distance_angstrom": 2.536}, "Te": {"number": 1.127, "median_distance_angstrom": 2.817}}}, "spectrum": {"note": "Near and below the gap it includes the defect states that so fast a quench leaves. There one cell's transition can dominate, and so coarse a mesh can exaggerate it. Points that those lowest transitions dominate are left out.", "photon_energy_ev": [0.9, 1.4, 1.9, 2.4, 2.9, 3.4, 3.9], "epsilon_2": [1.699, 4.909, 10.481, 13.553, 13.494, 11.789, 10.007]}, "each_cells_hse06_gap_between_levels_at_gamma_ev": null, "hse06_shift_of_the_spectrum_ev": 0.366, "each_cells_refractive_index": null, "notes_on_the_results": {"why_null": "Values of youngs_modulus_gpa, reuss_lower_bound_on_youngs_modulus_gpa, refractive_index, tauc_gap_ev, each_cells_hse06_gap_between_levels_at_gamma_ev and each_cells_refractive_index that aren't known to be sound are left out.", "remarks": ["Cell 2 gave no elastic constants. They came out unstable, which this method's noise can cause.", "Cell 2 gave no response to a field. Its electrons didn't converge along every axis, and its response is left out.", "Cell 4 gave no response to a field. Its ε∞ was very uneven or far too large, as a level in the gap can make it, and is left out.", "HSE06's highest filled and lowest empty levels at Γ may be a defect's.", "HSE06's shift is how much further apart it puts the six levels on each side of the gap, on average, than r²SCAN does.", "Tauc's line is fitted to the cells' mean r²SCAN spectrum of independent electrons, raised by HSE06's shift, where α is 100,000 to 400,000 cm⁻¹.", "The cells that have a spectrum have a mean density of 5.053 g/cm³."]}, "run_times": ["melt and quench on a learned NEP in LAMMPS, and an anneal on PET-MAD-S 1.6, 6 runs (97 to 102 atoms): 869 to 1,373 s each on 4 vCPUs (AMD EPYC).", "r²SCAN+rVV10 relaxation in VASP, 6 runs (97 to 102 atoms): 1,097 to 2,362 s each on 16 vCPUs (AMD EPYC, Intel Xeon).", "r²SCAN response to a field in VASP, 4 runs (97 to 102 atoms): 4,176 to 7,148 s each on 16 vCPUs (AMD EPYC).", "r²SCAN+rVV10 force constants in VASP, 4 runs (97 to 102 atoms): 641 to 827 s each on 16 vCPUs (AMD EPYC, Intel Xeon).", "r²SCAN+rVV10 elastic constants in VASP, 5 runs (97 to 102 atoms): 1,042 to 1,364 s each on 16 vCPUs (AMD EPYC, Intel Xeon).", "HSE06 levels in VASP, 4 runs (97 to 102 atoms): 172 to 233 s each on 16 vCPUs (AMD EPYC, Intel Xeon).", "r²SCAN optical spectrum in VASP, 4 runs (97 to 102 atoms): 410 to 594 s each on 16 vCPUs (Intel Xeon).", "r²SCAN+rVV10 elastic constants in VASP, with no result: 1,276 s on 16 vCPUs (Intel Xeon)."]}